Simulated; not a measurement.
{"formula": "Na4CoAuO5", "space_group": "Cmcm", "property": "Mössbauer parameters", "of": {"nucleus": "197Au"}, "method": {"name": "r²SCAN", "program": "dft", "known_error": "Those of linear gold(I) were 11 to 38% too small, and those of square-planar gold(III) up to 1.9 mm/s off, most of all where the measured one is near zero. These runs use the DFT code's usual PAW data, as the ground state did."}, "notes": ["The hyperfine field rests on the calculated magnetic order, leaves out its orbital and dipolar parts, which can be as large, and isn't given as a value. It has hardly been tested at this nucleus, and may be several times off.", "Spin–orbit coupling is left out, which can move the gradients at and beside Au. In our tests it moved some heavy elements' by next to nothing, and Bi's in Bi₂Se₃ by over half.", "The gradients are those of the magnetic state, whose order, uneven filling of the orbitals or slight distortion can give a site a gradient or an asymmetry that the structure's symmetry forbids.", "The remaining notes are on the crystal's structure and ground state.", "In our tests on oxides, the gap in r²SCAN with a U missed measured ones by 0.5 eV on average, and was about as often too wide as too narrow.", "r²SCAN+U can choose the wrong magnetic order, or give one to a crystal that really has none."], "caution": "The crystal's structure or ground state is in some doubt; see the notes after the results.", "values": {"sites": {"Au": {"isomer_shift_mm_per_s": null, "quadrupole_splitting_mm_per_s": 2.28, "Vzz_1e21_V_per_m2": 20.6, "asymmetry": 0.52, "Vzz_axis": "at 89° to its shortest bond (to O)", "contact_hyperfine_field_T": null}}}, "structure": {"cell": {"a": 9.44, "b": 5.772, "c": 10.445}, "sites": [["Na", "8e", 0.3298, 0, 0], ["Na", "8g", 0.1857, 0.1741, 0.25], ["Co", "4c", 0, 0.7287, 0.25], ["Au", "4a", 0, 0, 0], ["O", "4c", 0, 0.4256, 0.25], ["O", "16h", 0.1399, 0.1529, 0.6169]], "relaxed_in": "r²SCAN+U (U = 2.3 eV on Co)", "starting_structure": "a measured one from the Crystallography Open Database"}, "ground_state": {"method": "r²SCAN+U", "program": "dft", "energy_above_hull_meV_per_atom": 12, "magnetic_order": "antiferromagnetic"}, "notes_on_the_results": {"notes": ["The parameters are for atoms at rest. Velocities are for the γ ray of 77.3 keV. They are calculated without the U, on the structure and in the magnetic order that r²SCAN+U gave. The splitting has the sign of eQVzz, for the ground level's tabulated quadrupole moment Q of +547 mb (Stone, IAEA, INDC(NDS)-0833, 2021).", "At Au the isomer shift comes out as +2.37 mm/s.", "At Au the calculation gives a contact hyperfine field of zero.", "By Löwdin's projections in the DFT code, Au's d orbitals hold 9.02 electrons, and dxy + dx²−y² − (dxz + dyz)/2 − dz² is −0.65, with z along the axis of Vzz. These counts move charge from anions to cations, so they compare only between sites with like neighbours, and to about 0.03 electron. A positive imbalance makes Vzz more positive, but uneven p orbitals, which aren't counted, often outweigh it.", "The isomer shift is against a source in Pt, from the density at the nucleus by a straight line that is fitted to the measured shifts of 12 sites. It misses those by nearly a fifth of their range, so the shift isn't given as a value.", "The remaining notes are on the crystal's structure and ground state.", "The electrons with a U may settle in several states, and this is the lowest that a search found in this cell."]}, "run_times": {"this_property": ["r²SCAN single point with electric field gradients (22 atoms, 144 k-points, spin-polarised): 94 s on 4 vCPUs (Intel Xeon).", "r²SCAN single point (22 atoms, 32 k-points, spin-polarised): 45 s on 4 vCPUs (AMD EPYC).", "r²SCAN single point, 2 runs (22 atoms, 144 k-points, spin-polarised): 43 to 44 s each on 16 vCPUs (AMD EPYC).", "Together these used 32 vCPU-minutes."]}}